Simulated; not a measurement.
{"formula": "PdGeS3", "space_group": "Cmc2_1", "property": "band gap", "method": {"name": "HSE06, without phonons or spin–orbit coupling, but for the values that name the coupling", "program": "dft", "known_error": "In our tests on nine compounds of Pd, Pt or Ir without moments, none an oxide, fluoride or chloride, HSE06 missed the measured gap by 0.3 eV on average, either way."}, "notes": ["HSE06's band edges were sought on its k-mesh, at points where the ground state's bands lie at or near their edges, and where its own levels pointed to a narrower gap. So a place that symmetry doesn't fix is usually taken from those bands, and is only rough.", "Coordinates of k are in the reciprocal axes of the conventional cell."], "structure": {"cell": {"a": 3.45, "b": 20.711, "c": 6.006}, "sites": [["Pd", "4a", 0, 0.172, 0], ["Ge", "4a", 0, 0.3865, 0.0457], ["S", "4a", 0, 0.0495, 0.6298], ["S", "4a", 0, 0.2942, 0.2492], ["S", "4a", 0, 0.3827, 0.6731]], "relaxed_in": "r²SCAN+rVV10", "starting_structure": "a calculated one from the Alexandria database"}, "values": {"band_gap_eV": 1.68, "gap_type": "indirect", "valence_top_at": "Γ", "conduction_bottom_at": "near k = (0.23, 0, 0.47)", "least_direct_gap_eV": 2.15, "least_direct_gap_at": "near k = (0.2, 0, 0.2)", "band_gap_with_spin_orbit_eV": 1.66}, "ground_state": {"method": "r²SCAN+rVV10", "program": "dft", "energy_above_hull_meV_per_atom": 75, "band_gap_eV": 0.79, "magnetic_order": "none"}, "notes_on_the_results": {"notes": ["The gap with spin–orbit coupling is HSE06's, less the 0.02 eV that the coupling takes from the gap in r²SCAN on this structure.", "The remaining notes are on the crystal's structure and ground state.", "The crystal lies 75 meV per atom above another structure of this formula, one from the Materials Project in space group C2/m."]}, "run_times": {"this_property": ["HSE06 single point with band energies (10 atoms, 100 k-points, bands at 2 k-points): 38 s on 16 vCPUs (AMD EPYC).", "r²SCAN single point, 2 runs (10 atoms): 13 s (60 k-points) and 18 s (240 k-points) on 4 vCPUs (AMD EPYC).", "r²SCAN single point with band energies (10 atoms, 135 k-points, bands at 123 k-points): 13 s on 16 vCPUs (AMD EPYC).", "r²SCAN single point with band energies, 2 runs (10 atoms, 135 k-points): 15 s (bands at 21 k-points) and 15 s (bands at 15 k-points) on 4 vCPUs (AMD EPYC).", "r²SCAN+SOC single point with band energies (10 atoms, 80 k-points, with a search for the band edges over many further k-points): 29 s on 16 vCPUs (AMD EPYC).", "Together these used 25 vCPU-minutes.", "Of these, the runs added for a study of the band edges with spin–orbit coupling (methods run: r²SCAN, r²SCAN+SOC) used 15 vCPU-minutes.", "A calculation may also rest on runs that weren't added for it."]}}